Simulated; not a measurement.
{"formula": "Hg3AsS4Br", "space_group": "P6_3mc", "property": "the gap and the moments in a hybrid functional", "method": {"name": "a hybrid functional, starting from the crystal as relaxed in r²SCAN", "program": "dft", "settings": {"hybrid": "r2SCANh"}, "run_in": "r²SCANh", "as_run": ["The DFT code calculated the crystal as relaxed in r²SCAN, with no atom moved, in r²SCANh, which has 10% exact exchange at every range, with the rest of exchange and correlation from r²SCAN."], "in_general": "Bands and any moments are made self-consistent in the hybrid from the ground state's magnetic order, with atoms held and without spin–orbit coupling. The less a crystal screens, the more exact exchange it needs. In our tests against 125 nonmagnetic solids' measured gaps, HSE06 was mostly nearer where PBE0 gave under 5 eV, which averaged 0.5 too wide. PBE0 was nearer above. Beyond 6.5 eV both fell short. The DFT code gives the levels and the moments, and our own scripts find the band edges among them."}, "notes": ["The DFT code calculated the crystal as relaxed in r²SCAN, with no atom moved, in r²SCANh, which has 10% exact exchange at every range, with the rest of exchange and correlation from r²SCAN."], "structure": {"cell": {"a": 7.505, "c": 9.626}, "sites": [["Hg", "6c", 0.496, 0.504, 0], ["As", "2a", 0, 0, 0.0128], ["S", "2b", "1/3", "2/3", 0.1328], ["S", "6c", 0.1492, 0.8508, 0.3874], ["Br", "2b", "1/3", "2/3", 0.7174]], "relaxed_in": "r²SCAN", "starting_structure": "a measured one from the Crystallography Open Database"}, "values": {"band_gap_by_r²SCANh_in_eV": 2.36}, "notes_on_the_results": {"notes": ["Band gap (r²SCANh): 2.36 eV, indirect, from a point near k = (0.28, 0.17, 0) to a point near k = (0, 0, 0.13). The least direct gap is 2.58 eV, at Γ. r²SCAN's own gap is 1.80 eV, and its least direct gap is 2.01 eV. Here k is in the reciprocal axes of the conventional cell."]}, "run_times": {"this_calculation": ["r²SCANh single point with band energies (18 atoms, 3×3×3 k-mesh, bands at 5 k-points): 69 s on 16 vCPUs (AMD EPYC)."]}}